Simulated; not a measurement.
{"formula": "Cs3MnBr5", "space_group": "I4/mcm", "property": "dielectric response", "method": {"name": "r²SCAN+U+rVV10 (U = 1.7 eV on Mn) finite displacements for the vibrations and the Born charges, by forces and Berry phases, and HSE06 perturbation theory for the electronic permittivity, at 0 K, in its magnetic order", "program": "dft", "known_error": "In our tests of this method on magnetic insulators in which HSE06 gave a value, most of them with a U, the electronic permittivity was typically 5% from the measured one (12 crystals, whose mean errors reached 10%), and the static one typically 7% (15, many measured at room temperature, whose mean errors reached 21%)."}, "notes": ["The indices and the reflectance, at normal incidence, hold well below the gap and above the vibrations, and the polarisability is by Clausius and Mossotti's relation. A single permittivity is a mean over directions, and the single index and the reflectance follow from the mean electronic permittivity. The principal indices are listed lowest first, and the birefringence is their spread.", "Tensors have x along a and y in the plane of a and b, and a Born tensor is that of the atom at its site's listed position, with a row for each direction of the field. An element's sites are numbered in the structure's order.", "The listed frequencies are harmonic, at Γ and transverse, with each degenerate set given once. Stability away from Γ wasn't calculated.", "The remaining notes are on the crystal's structure and ground state.", "In our tests on five chlorides and bromides, the gap in r²SCAN with a U was up to 1.5 eV too narrow.", "r²SCAN+U+rVV10 can choose the wrong magnetic order, or give one to a crystal that really has none."], "caution": "Some of these results are doubtful; see the notes after them.", "values": {"static_permittivity": 5.88, "electronic_permittivity": 2.82, "ionic_permittivity": 3.06, "refractive_index": 1.68, "principal_refractive_indices": [1.677, 1.677, 1.682], "birefringence": 0.005, "reflectance_below_the_gap": 0.064, "electronic_polarisability_Å3_per_formula_unit": 31.1, "static_permittivity_tensor": [[5.52, 0, 0], [0, 5.52, 0], [0, 0, 6.6]], "electronic_permittivity_tensor": [[2.81, 0, 0], [0, 2.81, 0], [0, 0, 2.83]], "born_charges_e": [{"site": "Cs1", "mean": 1.29, "tensor": [[1.29, 0, 0], [0, 1.29, 0], [0, 0, 1.28]]}, {"site": "Cs2", "mean": 1.28, "tensor": [[1.29, -0.01, 0], [-0.01, 1.29, 0], [0, 0, 1.26]]}, {"site": "Mn", "mean": 1.82, "tensor": [[1.74, 0, 0], [0, 1.74, 0], [0, 0, 1.96]]}, {"site": "Br1", "mean": -1.28, "tensor": [[-1.32, 0.07, 0], [-0.07, -1.32, 0], [0, 0, -1.19]]}, {"site": "Br2", "mean": -1.1, "tensor": [[-1.08, -0.24, -0.23], [-0.24, -1.08, -0.23], [-0.25, -0.25, -1.14]]}], "infrared_active_frequencies_cm-1": [33, 42, 45, 47, 53, 67, 71, 76, 88, 89, 90, 228, 238], "permittivity_that_each_adds": [0.01, 0.25, 0.24, 0.39, 0.02, 0.99, 0.5, 0.01, 0.01, 0.07, 0.3, 0.17, 0.09], "other_optical_frequencies_cm-1": [24, 38, 43, 43, 43, 43, 44, 46, 51, 58, 63, 64, 67, 69, 70, 72, 82, 84, 84, 93, 171, 171, 231, 238], "highest_polar_longitudinal_frequency_cm-1": 251}, "structure": {"cell": {"a": 9.447, "c": 15.492}, "sites": [["Cs", "4a", 0, 0, 0.25], ["Cs", "8h", 0.1553, 0.6553, 0], ["Mn", "4b", 0, 0.5, 0.25], ["Br", "4c", 0, 0, 0], ["Br", "16l", 0.15, 0.65, 0.3462]], "relaxed_in": "r²SCAN+U+rVV10 (U = 1.7 eV on Mn)", "starting_structure": "a calculated one from the Materials Project"}, "ground_state": {"method": "r²SCAN+U+rVV10", "program": "dft", "energy_above_hull_meV_per_atom": 13, "magnetic_order": "ferromagnetic", "kind_of_order_is_decided_in_this_method": false}, "notes_on_the_results": {"notes": ["Those differ slightly, which adds to the error of any difference between the runs, and can by itself fail a check.", "Perturbation theory here doesn't take r²SCAN with spin, so the electronic permittivity is HSE06's, on the same structure. The field's k-mesh was a little too coarse. So HSE06's response is corrected by half of the change that PBEsol+U shows from that mesh to a converged one, since HSE06's electronic permittivity changed by about that share in our tests. Uncorrected, the mean electronic permittivity is 2.81.", "Of the 3.06 that the ions add to the mean permittivity, 0.99 comes from the vibration at 67 cm⁻¹ (kinetic energy 51% Br and 48% Cs), 0.50 from that at 71 cm⁻¹ (62% Br and 38% Cs) and 0.39 from that at 47 cm⁻¹ (95% Br). The lowest vibration that adds 0.1 or more is at 42 cm⁻¹ (88% Cs), and adds 0.25. The polar vibrations' mean frequency, weighted by what each adds and taken over inverse squares, is 61 cm⁻¹.", "The lowest optical vibration's kinetic energy is 51% Br, 36% Cs and 13% Mn, and the highest one's 67% Mn and 33% Br.", "The structure's symmetry forbids piezoelectricity.", "For comparison, the crystal was relaxed again and calculated wholly in PBEsol, with a U of 3.9 eV on Mn, without dispersion forces. Its volume there is 0.6% larger. Its gap on the k-mesh is then 3.63 eV. That gives a mean electronic permittivity of 3.01 and a static one of 8.26, with the lowest vibration at 22 cm⁻¹. That relaxation, and any run in PBEsol with phonons or Berry phases, count in this record's times, but not in its values.", "The remaining notes are on the crystal's structure and ground state.", "The magnetic order is undecided, since the lowest states are too close to rank with confidence.", "The gap depends on the order: in r²SCAN+U+rVV10 and on the same k-points, another state, with opposed spins and no net moment, has a gap that is 0.19 eV wider."]}, "run_times": {"this_property": ["r²SCAN+U+rVV10 finite-difference Γ-point phonons with their ground state (18 atoms, 16 k-points, spin-polarised): 1.7 min on 16 vCPUs (AMD EPYC).", "r²SCAN+U+rVV10 single point with Berry-phase polarisation (18 atoms, 3×3×3 k-mesh, spin-polarised): 21 s on 4 vCPUs (Intel Xeon).", "r²SCAN+U+rVV10 single point with Berry-phase polarisation, 13 runs (18 atoms, 3×3×3 k-mesh, spin-polarised): 8 to 36 s each on 16 vCPUs, summing to 3.5 min.", "HSE06 single point (18 atoms, 9 k-points, spin-polarised): 32 s on 16 vCPUs (AMD EPYC).", "HSE06 DFPT permittivity and Born charges with their ground state (18 atoms, 9 k-points, spin-polarised): 16 min on 32 vCPUs (AMD EPYC).", "PBEsol+U single point, 2 runs (18 atoms, spin-polarised): 14 s (16 k-points) and 27 s (75 k-points) on 4 vCPUs.", "PBEsol+U single point with band energies, 4 runs (18 atoms, 75 k-points, spin-polarised): from 13 s (bands at 3 k-points) to 25 s (bands at 33 k-points) on 16 vCPUs (AMD EPYC), summing to 69 s.", "PBEsol+U DFPT permittivity and Born charges with their ground state (18 atoms, 9 k-points, spin-polarised): 69 s on 16 vCPUs (Intel Xeon).", "PBEsol+U DFPT permittivity and Born charges with their ground state (18 atoms, 16 k-points, further k-points of its own for the field's response, spin-polarised): 45 s on 16 vCPUs (AMD EPYC).", "PBEsol+U relaxation (18 atoms, 16 k-points, spin-polarised, 5 steps): 33 s on 4 vCPUs (AMD EPYC).", "PBEsol+U relaxation (18 atoms, 75 k-points, spin-polarised, 2 steps): 14 s on 16 vCPUs (AMD EPYC).", "PBEsol+U DFPT Γ-point phonons, permittivity and Born charges with their ground state (18 atoms, 16 k-points, further k-points of its own for the field's response, spin-polarised): 66 s on 16 vCPUs (AMD EPYC).", "Together these used 11 vCPU-hours."]}}